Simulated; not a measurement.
{"material": "amorphous SiO₂/largely crystalline HfO₂ with an oxide layer of 75% La and 25% Dy", "family": "dipole layers between amorphous silica and largely crystalline hafnia", "design": {"dopant": "La", "codopant": "Dy", "share": 25}, "added_cations_1e14_per_cm2": {"Dy": 1.81, "La": 5.44}, "method": "Learned potentials made this structure. NEP89 quenched the two films, and PET-MAD relaxed them, and then, with every mass set to 25 u, melted the middle of the stack at 5000 K, held it at 3200 K for 4.5 ps, cooled it to 1400 K in 9 ps and then to 100 K, and relaxed it. r²SCAN in our DFT code at 500 eV (PAW, Γ point, dipole correction) then relaxed it for up to 12 steps, towards 0.12 eV/Å. Atoms tagged 0 stayed where the potentials put them, and those tagged 2 moved as one body. The undoped stacks' and crystalline oxides' values were calculated beforehand in our DFT code, with the same PAW files. A threshold shift is the vacuum step of a blank, which is the same stack with a layer of HfO₂, less this stack's. The learned potential is poor for open 4f shells, so it melted Y in place of Dy, and only the DFT relaxation tells the two apart. There Dy is trivalent, with its 4f electrons held in the core, so their levels are left out of the gap.", "check_against_measurements": "This method missed its check: for six elements, differences between mean shifts were 0.32 V off, where 0.25 was allowed and predicting no change gives 0.44. That supports a large change's direction, and not its size. The other quantities are unchecked. Measured with Dy alone, in other stacks: about −0.25 V from a 1 nm cap, of which an unknown share reached the interface (Van Elshocht et al., Journal of Vacuum Science and Technology B 27, 209, 2009).", "limits": "There is no silicon channel, gate metal or fixed charge, and the layer was put at the interface by hand. The potentials have no explicit long-range electrostatics. PET-MAD's energies favour large dipoles more than r²SCAN's do, so it probably exaggerates differences between layers. The slab's free faces can set its gap. The melt's height is fixed by an assumed volume for each oxide, which the added thickness mostly repeats.", "note": "This is one small glass. Its step scatters from glass to glass by 0.6 to 1.2 V, depending on the layer, so only the mean of many is a prediction. A state's shares are as our DFT code divides it among the atoms, and another division would give other shares.", "caution": "Some of these results are doubtful; see the notes after them.", "zero_of_the_shifts": "The blank only adds HfO₂ to HfO₂, which should shift nothing, yet its vacuum step lies 0.26 ± 0.05 V from that of the stack with no layer, for an unknown cause. So the zero of these shifts is unsure by about that much, and those from the blank were mostly more negative than the measured ones.", "threshold_shift_of_all_cells_V": {"mean": -0.62, "standard_error": 0.06, "cells": 127, "mean_from_the_stack_with_no_layer": -0.359}, "r2SCAN": {"vacuum_step_hafnia_less_silica_eV": -0.364, "slab_gap_eV": 3.643, "highest_filled_state_shares": {"Si": 0.0, "O": 0.94, "Hf": 0.03, "La": 0.02, "Dy": 0.0}, "lowest_empty_state_shares": {"Si": 0.37, "O": 0.59, "Hf": 0.0, "La": 0.04, "Dy": 0.0}, "threshold_shift_V": -1.04, "largest_force_left_eV_per_angstrom": 0.651, "dopants": {"Dy": {"effective_coordination_number": 5.52, "oxygen_bond_angstrom": 2.275, "share_of_its_oxygens_on_Si": 0.4, "share_of_its_oxygens_on_Hf": 0.6}, "La": {"effective_coordination_number": 5.56, "oxygen_bond_angstrom": 2.424, "share_of_its_oxygens_on_Si": 0.54, "share_of_its_oxygens_on_Hf": 0.43}}, "Si_O_Si_bridges": 39, "oxygens_on_one_Si": 16, "O_O_bonds": 0}, "structure_from_the_learned_potentials": {"cell_angstrom": [10.5, 10.5, 29.0], "elements": "Si O Si O O Si Si O Si O O O O Si O Si O O O O Si O Si O O Si Si Si O O O O Si O O Si O O O Si O O O Si O Si O O O O O O O Si Si O O O O O O O Si Si Si O Si O O Si O O O Hf O O O Hf Hf O Hf O O O O O O O O O O Hf O O O Hf O O O Hf O O O O O Hf O O O Hf O Hf O Hf Hf O Hf O O O O O Hf Hf O Hf Hf O O O Hf O Hf Hf O O Hf O O O Hf O Hf Hf O O O La Dy O La O O La O La O O O O O Dy La La", "tags": "00001100011011111111101000011110101011010100110101001100111000000000110012211121221212212221111111212211222122122122121112221111221221122122211111111111111111111111", "positions_angstrom": [[4.75, 7.036, 8.505], [2.42, 5.132, 5.76], [0.911, 1.338, 6.024], [9.968, 1.146, 5.255], [7.494, 7.41, 13.48], [8.014, 6.21, 9.024], [4.015, 5.354, 6.137], [6.361, 6.863, 8.715], [9.177, 10.267, 5.688], [1.156, 8.98, 9.706], [1.475, 8.74, 14.494], [8.077, 5.046, 7.858], [1.498, 1.435, 15.665], [3.849, 0.894, 10.524], [8.206, 2.982, 11.196], [1.807, 9.407, 13.112], [3.222, 4.486, 10.217], [2.23, 5.003, 13.096], [4.325, 0.997, 8.981], [1.681, 6.365, 8.912], [2.475, 4.918, 8.962], [4.184, 5.686, 7.746], [4.085, 8.389, 11.293], [8.884, 2.545, 7.97], [4.571, 6.675, 5.349], [6.017, 2.934, 6.112], [1.333, 4.062, 6.353], [6.495, 8.549, 12.984], [2.675, 8.437, 12.085], [7.88, 3.985, 15.844], [4.461, 9.925, 10.976], [9.097, 10.41, 7.328], [0.821, 4.28, 13.304], [2.568, 8.235, 5.368], [2.198, 0.802, 10.478], [8.727, 3.839, 6.997], [0.517, 9.849, 12.0], [6.929, 1.053, 9.643], [7.56, 3.459, 5.908], [8.69, 4.381, 11.705], [10.188, 4.301, 6.36], [6.893, 7.646, 16.39], [1.618, 2.688, 5.518], [0.97, 7.788, 8.721], [9.377, 7.199, 9.047], [0.854, 10.441, 10.5], [4.386, 8.223, 7.445], [1.121, 2.635, 13.364], [6.209, 0.022, 7.364], [10.066, 0.616, 9.748], [0.701, 8.116, 7.186], [10.209, 9.089, 5.168], [3.551, 2.569, 14.368], [2.192, 1.716, 14.205], [6.171, 10.5, 5.734], [0.667, 1.459, 7.624], [8.136, 5.61, 10.608], [4.514, 1.984, 11.49], [4.038, 7.454, 9.908], [5.818, 1.536, 5.273], [7.659, 10.104, 5.158], [1.819, 3.884, 7.874], [4.148, 8.184, 5.822], [5.887, 1.155, 8.474], [1.2, 8.951, 5.882], [4.926, 4.071, 5.72], [9.696, 1.158, 8.214], [5.078, 9.391, 5.233], [10.298, 4.542, 11.996], [7.789, 3.381, 14.289], [1.77, 10.483, 5.894], [5.759, 2.565, 7.683], [10.155, 7.034, 13.385], [4.222, 2.533, 23.417], [0.222, 9.536, 21.829], [1.03, 0.861, 20.038], [1.154, 2.888, 17.958], [5.244, 9.435, 19.765], [6.888, 7.783, 22.315], [4.243, 8.081, 16.057], [4.225, 6.032, 23.416], [3.079, 0.784, 23.839], [8.701, 6.014, 18.162], [5.521, 7.781, 23.787], [4.128, 0.672, 19.531], [0.224, 6.035, 21.829], [5.473, 9.535, 21.831], [6.093, 5.539, 18.01], [0.269, 4.283, 23.784], [7.998, 2.533, 22.026], [8.001, 6.033, 22.024], [0.082, 2.702, 19.671], [4.036, 4.472, 19.849], [7.008, 0.725, 16.36], [1.372, 4.252, 20.183], [5.256, 6.164, 19.758], [3.781, 2.811, 17.974], [9.129, 10.069, 18.559], [8.329, 4.283, 23.837], [2.542, 4.442, 18.411], [5.47, 2.534, 21.83], [3.081, 7.784, 23.838], [9.027, 2.435, 18.19], [6.619, 7.737, 20.197], [0.219, 2.532, 21.826], [9.474, 2.532, 23.414], [3.078, 4.284, 23.842], [9.41, 7.869, 19.713], [5.52, 4.282, 23.786], [9.477, 9.532, 23.417], [1.564, 9.466, 18.049], [9.473, 6.032, 23.414], [0.272, 0.784, 23.786], [5.187, 6.326, 16.319], [1.637, 4.283, 22.313], [2.751, 9.534, 22.027], [0.346, 9.386, 19.639], [5.473, 6.032, 21.829], [6.475, 9.49, 18.153], [4.196, 7.807, 19.34], [1.023, 5.844, 18.084], [8.331, 0.785, 23.841], [4.224, 9.533, 23.416], [6.887, 0.783, 22.316], [6.627, 4.292, 20.199], [7.607, 0.849, 18.253], [8.285, 8.07, 17.994], [9.723, 7.997, 16.695], [2.748, 2.534, 22.028], [2.751, 6.032, 22.027], [5.046, 2.556, 19.681], [5.521, 0.785, 23.788], [1.637, 0.782, 22.312], [10.396, 6.108, 19.688], [3.457, 5.713, 17.177], [7.999, 9.534, 22.033], [1.639, 7.783, 22.313], [6.672, 0.837, 20.128], [8.33, 7.78, 23.841], [0.271, 7.784, 23.785], [6.886, 4.283, 22.313], [4.275, 0.391, 16.48], [5.691, 9.55, 16.078], [7.779, 4.272, 18.528], [5.24, 7.766, 12.229], [6.409, 2.642, 18.2], [5.964, 9.6, 14.094], [9.245, 7.858, 11.772], [10.184, 2.733, 15.922], [0.144, 4.554, 14.79], [6.931, 1.225, 11.883], [9.312, 4.302, 19.923], [8.903, 2.228, 14.248], [4.249, 4.181, 12.749], [5.158, 5.046, 14.882], [8.887, 6.413, 15.083], [8.044, 4.655, 13.223], [2.503, 0.357, 13.356], [6.358, 2.76, 13.824], [1.338, 7.707, 20.243], [7.39, 9.385, 11.901], [2.548, 0.914, 17.741], [1.795, 7.712, 16.535], [5.286, 2.571, 15.976]]}, "structure_after_r2SCAN": {"cell_angstrom": [10.5, 10.5, 29.0], "elements": "Si O Si O O Si Si O Si O O O O Si O Si O O O O Si O Si O O Si Si Si O O O O Si O O Si O O O Si O O O Si O Si O O O O O O O Si Si O O O O O O O Si Si Si O Si O O Si O O O Hf O O O Hf Hf O Hf O O O O O O O O O O Hf O O O Hf O O O Hf O O O O O Hf O O O Hf O Hf O Hf Hf O Hf O O O O O Hf Hf O Hf Hf O O O Hf O Hf Hf O O Hf O O O Hf O Hf Hf O O O La Dy O La O O La O La O O O O O Dy La La", "tags": "00001100011011111111101000011110101011010100110101001100111000000000110012211121221212212221111111212211222122122122121112221111221221122122211111111111111111111111", "positions_angstrom": [[4.75, 7.036, 8.505], [2.42, 5.132, 5.76], [0.911, 1.338, 6.024], [9.968, 1.146, 5.255], [7.49, 7.296, 13.446], [8.036, 6.25, 9.021], [4.015, 5.354, 6.137], [6.361, 6.863, 8.715], [9.177, 10.267, 5.688], [1.279, 9.039, 9.582], [1.066, 8.85, 14.146], [8.077, 5.046, 7.858], [0.914, 1.245, 15.18], [3.803, 0.865, 10.414], [8.018, 3.004, 11.077], [1.768, 9.468, 12.899], [3.208, 4.517, 10.178], [1.828, 5.018, 13.072], [4.307, 0.963, 8.888], [1.682, 6.364, 8.883], [2.48, 4.945, 8.912], [4.184, 5.686, 7.746], [4.098, 8.359, 11.209], [8.884, 2.545, 7.97], [4.571, 6.675, 5.349], [6.017, 2.934, 6.112], [1.333, 4.062, 6.353], [6.56, 8.424, 12.788], [2.708, 8.406, 12.056], [7.385, 3.65, 15.66], [4.428, 9.899, 10.881], [9.097, 10.41, 7.328], [0.475, 4.19, 13.227], [2.568, 8.235, 5.368], [2.159, 0.834, 10.35], [8.727, 3.839, 6.997], [0.492, 9.812, 11.818], [6.937, 0.985, 9.616], [7.56, 3.459, 5.908], [8.38, 4.418, 11.626], [10.188, 4.301, 6.36], [6.199, 7.435, 16.156], [1.618, 2.688, 5.518], [0.97, 7.788, 8.721], [9.475, 7.154, 9.074], [0.84, 10.443, 10.361], [4.386, 8.223, 7.445], [0.804, 2.578, 12.858], [6.209, 0.022, 7.364], [10.022, 0.625, 9.724], [0.701, 8.116, 7.186], [10.209, 9.089, 5.168], [2.99, 2.675, 14.232], [1.763, 1.707, 13.871], [6.171, 10.5, 5.734], [0.667, 1.459, 7.624], [7.971, 5.683, 10.586], [4.433, 1.96, 11.373], [3.949, 7.428, 9.848], [5.818, 1.536, 5.273], [7.659, 10.104, 5.158], [1.819, 3.884, 7.874], [4.148, 8.184, 5.822], [5.887, 1.155, 8.474], [1.2, 8.951, 5.882], [4.926, 4.071, 5.72], [9.696, 1.158, 8.214], [5.078, 9.391, 5.233], [9.943, 4.777, 12.027], [7.303, 3.231, 14.046], [1.77, 10.483, 5.894], [5.759, 2.565, 7.683], [10.057, 6.743, 14.217], [3.456, 2.281, 22.978], [-0.544, 9.284, 21.39], [0.316, 0.582, 19.648], [0.483, 2.554, 17.544], [4.454, 9.221, 19.345], [6.122, 7.53, 21.875], [3.625, 7.951, 15.526], [3.458, 5.779, 22.977], [2.313, 0.531, 23.4], [7.908, 5.793, 17.886], [4.755, 7.529, 23.348], [3.359, 0.43, 19.075], [-0.542, 5.783, 21.39], [4.706, 9.283, 21.392], [5.361, 5.244, 17.602], [-0.497, 4.03, 23.345], [7.232, 2.28, 21.586], [7.234, 5.781, 21.585], [-0.6, 2.422, 19.269], [3.27, 4.248, 19.404], [6.449, 0.535, 16.016], [0.655, 4.003, 19.73], [4.507, 5.892, 19.322], [3.096, 2.589, 17.543], [8.348, 9.831, 18.367], [7.562, 4.031, 23.398], [1.801, 4.2, 17.932], [4.703, 2.282, 21.391], [2.314, 7.532, 23.399], [8.352, 2.146, 17.854], [5.923, 7.5, 19.706], [-0.547, 2.28, 21.387], [8.708, 2.28, 22.974], [2.312, 4.031, 23.402], [8.692, 7.605, 19.492], [4.754, 4.03, 23.347], [8.71, 9.28, 22.978], [0.835, 9.264, 17.548], [8.707, 5.78, 22.975], [-0.494, 0.532, 23.347], [4.474, 6.193, 15.977], [0.871, 4.031, 21.874], [1.984, 9.282, 21.588], [-0.34, 9.119, 19.17], [4.706, 5.78, 21.39], [5.715, 9.324, 17.768], [3.492, 7.556, 18.888], [0.212, 5.512, 17.594], [7.564, 0.533, 23.402], [3.458, 9.281, 22.976], [6.121, 0.531, 21.876], [5.86, 4.056, 19.796], [6.901, 0.625, 17.926], [7.44, 7.892, 17.918], [8.97, 7.818, 16.672], [1.981, 2.282, 21.589], [1.985, 5.78, 21.588], [4.273, 2.326, 19.275], [4.754, 0.532, 23.349], [0.87, 0.53, 21.873], [9.667, 5.856, 19.267], [2.723, 5.511, 16.735], [7.233, 9.281, 21.594], [0.873, 7.531, 21.874], [5.87, 0.574, 19.745], [7.564, 7.528, 23.401], [-0.495, 7.532, 23.346], [6.12, 4.031, 21.874], [3.718, 0.23, 16.018], [5.117, 9.345, 15.673], [7.085, 4.0, 18.189], [5.326, 7.665, 11.976], [5.719, 2.387, 17.882], [5.811, 9.466, 13.786], [9.547, 7.58, 12.336], [9.561, 2.341, 15.692], [-0.274, 4.109, 14.685], [6.897, 1.068, 11.841], [8.605, 4.026, 19.54], [8.36, 2.025, 13.863], [3.888, 4.104, 12.522], [4.827, 4.973, 14.548], [8.206, 6.056, 15.308], [7.627, 4.573, 13.122], [2.439, 0.413, 13.119], [5.881, 2.655, 13.56], [0.64, 7.43, 19.774], [7.624, 9.223, 11.853], [1.927, 0.637, 17.23], [0.979, 7.414, 15.967], [4.759, 2.393, 15.675]]}, "notes_on_the_results": {"known_limit": "Where our DFT code holds a lanthanide's 4f shell in the core, it uses pslibrary's PAW files with an added f projector. That projector was set by agreement with VASP, so a repeat in VASP isn't wholly independent. "}, "run_times": ["melt and quench of 2 cells with the learned potential PET-MAD, 64 runs (164 atoms): 2,838 to 6,521 s each on 4 vCPUs (AMD EPYC, Intel Xeon).", "r²SCAN relaxation in our DFT code, 127 runs (164 atoms): 148 to 838 s each on 16 vCPUs (AMD EPYC, Intel Xeon).", "HSE06 single point in our DFT code, 4 runs (164 atoms): 502 to 893 s each on 16 vCPUs (AMD EPYC, Intel Xeon)."]}